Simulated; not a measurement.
{"series": "Core levels of the products of the adsorption of W(CO)6 on Ru(0001)", "what_changes": "how the surface is ended", "about": "These values are gathered from the members' own records, and the series may have further members that aren't given here. A pair of members is compared in the methods that have both. The methods disagree on it if two put it in opposite orders, each by more than any stated margin, and it's otherwise too close to tell if one is within that margin. Signs are counted likewise. A percentage is null where the mean size is within the margin. Agreement between methods doesn't show that they're right.", "quantities": [{"quantity": "W 4f7/2 binding energy from the Fermi level, in eV", "methods_and_checks": ["Plane-wave PAW DFT in VASP 6.6.1, as the difference of total energies with and without a core hole, corrected on a surface for the hole's periodic images. Each functional takes the same structure, which r²SCAN+rVV10 in our DFT code relaxed, mostly from a learned potential's proposal. Each element's binding energies are tied to one measured line, so the functionals' agreement on their size shows little, and it's their changes between members that test them. The runs have a frozen core, and on our test molecules r²SCAN's 2p shifts of Al, Si, P and S were on average 6 to 7% larger than all-electron PySCF's, by up to 0.6 eV, and some metals' were off by as large a share or more. A small shift whose initial- and final-state parts nearly cancel can be off by a larger one. A member with unlike atoms of an element gives the sort that its note names. Unless the quantity names an element, that atom can be of another element from one member to the next, as the one that binds comes first. Outside metals each face has its own zero, its vacuum level, so a change of binding energy between faces includes that of their potentials, and spectra wouldn't show it as it stands. Members can differ in their site and coverage, and their own records have the known errors."], "members": [{"member": "bare Ru(0001)", "note": "4f7/2 of W in C5O5W, bonded to 5 C, and to 3 Ru of the surface; its sort is unchecked against measurements", "r²SCAN": 31.07, "RPBE": 31.09, "PBEsol": 31.06}, {"member": "Ru(0001), with a quarter layer of O in hcp hollows (2×2)", "note": "4f7/2 of W in C5O5W, bonded to 5 C, and to 3 Ru of the surface; its sort is unchecked against measurements", "r²SCAN": 31.06, "RPBE": 31.08, "PBEsol": 31.06}], "agreement": {"margin": 0.1, "all methods": {"on_each_member's_sign": {"agree": 2, "disagree": 0}, "on_each_pair's_order": {"agree": 0, "disagree": 0, "too_close_to_tell": 1}}, "RPBE against r²SCAN": {"on_each_member's_sign": {"agree": 2, "disagree": 0}, "on_each_pair's_order": {"agree": 0, "disagree": 0, "too_close_to_tell": 1}, "mean_difference": 0.02, "mean_absolute_difference_as_percent_of_the_mean_size": 0.1, "mean_absolute_difference_in_changes_between_members_as_percent_of_their_mean_size": null}, "PBEsol against r²SCAN": {"on_each_member's_sign": {"agree": 2, "disagree": 0}, "on_each_pair's_order": {"agree": 0, "disagree": 0, "too_close_to_tell": 1}, "mean_difference": -0.005, "mean_absolute_difference_as_percent_of_the_mean_size": 0.0, "mean_absolute_difference_in_changes_between_members_as_percent_of_their_mean_size": null}}}, {"quantity": "O 1s binding energy from the Fermi level, in eV", "methods_and_checks": ["Plane-wave PAW DFT in VASP 6.6.1, as the difference of total energies with and without a core hole, corrected on a surface for the hole's periodic images. Each functional takes the same structure, which r²SCAN+rVV10 in our DFT code relaxed, mostly from a learned potential's proposal. Each element's binding energies are tied to one measured line, so the functionals' agreement on their size shows little, and it's their changes between members that test them. The runs have a frozen core, and on our test molecules r²SCAN's 2p shifts of Al, Si, P and S were on average 6 to 7% larger than all-electron PySCF's, by up to 0.6 eV, and some metals' were off by as large a share or more. A small shift whose initial- and final-state parts nearly cancel can be off by a larger one. A member with unlike atoms of an element gives the sort that its note names. Unless the quantity names an element, that atom can be of another element from one member to the next, as the one that binds comes first. Outside metals each face has its own zero, its vacuum level, so a change of binding energy between faces includes that of their potentials, and spectra wouldn't show it as it stands. Members can differ in their site and coverage, and their own records have the known errors."], "members": [{"member": "bare Ru(0001)", "note": "1s of O in C5O5W, bonded to C, and to Ru of the surface; the mean of 1 at 530.61 and 1 at 531.31 in r²SCAN; its sort is unchecked against measurements", "r²SCAN": 530.96, "RPBE": 530.96, "PBEsol": 531.1}, {"member": "Ru(0001), with a quarter layer of O in hcp hollows (2×2)", "note": "1s of O in C5O5W, bonded to C, and to Ru of the surface; its sort is unchecked against measurements", "r²SCAN": 531.33, "RPBE": 531.33, "PBEsol": 531.47}], "agreement": {"margin": 0.1, "all methods": {"on_each_member's_sign": {"agree": 2, "disagree": 0}, "on_each_pair's_order": {"agree": 1, "disagree": 0}}, "RPBE against r²SCAN": {"on_each_member's_sign": {"agree": 2, "disagree": 0}, "on_each_pair's_order": {"agree": 1, "disagree": 0}, "mean_difference": 0.0, "mean_absolute_difference_as_percent_of_the_mean_size": 0.0, "mean_absolute_difference_in_changes_between_members_as_percent_of_their_mean_size": 0.0}, "PBEsol against r²SCAN": {"on_each_member's_sign": {"agree": 2, "disagree": 0}, "on_each_pair's_order": {"agree": 1, "disagree": 0}, "mean_difference": 0.14, "mean_absolute_difference_as_percent_of_the_mean_size": 0.0, "mean_absolute_difference_in_changes_between_members_as_percent_of_their_mean_size": 0.0}}}, {"quantity": "C 1s binding energy from the Fermi level, in eV", "methods_and_checks": ["Plane-wave PAW DFT in VASP 6.6.1, as the difference of total energies with and without a core hole, corrected on a surface for the hole's periodic images. Each functional takes the same structure, which r²SCAN+rVV10 in our DFT code relaxed, mostly from a learned potential's proposal. Each element's binding energies are tied to one measured line, so the functionals' agreement on their size shows little, and it's their changes between members that test them. The runs have a frozen core, and on our test molecules r²SCAN's 2p shifts of Al, Si, P and S were on average 6 to 7% larger than all-electron PySCF's, by up to 0.6 eV, and some metals' were off by as large a share or more. A small shift whose initial- and final-state parts nearly cancel can be off by a larger one. A member with unlike atoms of an element gives the sort that its note names. Unless the quantity names an element, that atom can be of another element from one member to the next, as the one that binds comes first. Outside metals each face has its own zero, its vacuum level, so a change of binding energy between faces includes that of their potentials, and spectra wouldn't show it as it stands. Members can differ in their site and coverage, and their own records have the known errors."], "members": [{"member": "bare Ru(0001)", "note": "1s of C in CO, bonded to O, and to 3 Ru of the surface; its sort is unchecked against measurements", "r²SCAN": 285.07, "RPBE": 285.03, "PBEsol": 285.23}, {"member": "Ru(0001), with a quarter layer of O in hcp hollows (2×2)", "note": "1s of C in C5O5W, bonded to O and W, and to 3 Ru of the surface; its sort is unchecked against measurements", "r²SCAN": 285.38, "RPBE": 285.35, "PBEsol": 285.57}], "agreement": {"margin": 0.1, "all methods": {"on_each_member's_sign": {"agree": 2, "disagree": 0}, "on_each_pair's_order": {"agree": 1, "disagree": 0}}, "RPBE against r²SCAN": {"on_each_member's_sign": {"agree": 2, "disagree": 0}, "on_each_pair's_order": {"agree": 1, "disagree": 0}, "mean_difference": -0.035, "mean_absolute_difference_as_percent_of_the_mean_size": 0.0, "mean_absolute_difference_in_changes_between_members_as_percent_of_their_mean_size": 3.2}, "PBEsol against r²SCAN": {"on_each_member's_sign": {"agree": 2, "disagree": 0}, "on_each_pair's_order": {"agree": 1, "disagree": 0}, "mean_difference": 0.175, "mean_absolute_difference_as_percent_of_the_mean_size": 0.1, "mean_absolute_difference_in_changes_between_members_as_percent_of_their_mean_size": 9.7}}}, {"quantity": "shift from the substrate's own line, of a surface atom that the species has changed, in eV", "methods_and_checks": ["Plane-wave PAW DFT in VASP 6.6.1, as the difference of total energies with and without a core hole, corrected on a surface for the hole's periodic images. Each functional takes the same structure, which r²SCAN+rVV10 in our DFT code relaxed, mostly from a learned potential's proposal. Each element's binding energies are tied to one measured line, so the functionals' agreement on their size shows little, and it's their changes between members that test them. The runs have a frozen core, and on our test molecules r²SCAN's 2p shifts of Al, Si, P and S were on average 6 to 7% larger than all-electron PySCF's, by up to 0.6 eV, and some metals' were off by as large a share or more. A small shift whose initial- and final-state parts nearly cancel can be off by a larger one. A member with unlike atoms of an element gives the sort that its note names. Unless the quantity names an element, that atom can be of another element from one member to the next, as the one that binds comes first. Outside metals each face has its own zero, its vacuum level, so a change of binding energy between faces includes that of their potentials, and spectra wouldn't show it as it stands. Members can differ in their site and coverage, and their own records have the known errors."], "members": [{"member": "bare Ru(0001)", "note": "3d5/2 of surface Ru bonded to 9 Ru, and to 2 C of the species; its sort is unchecked against measurements", "r²SCAN": -0.27, "RPBE": -0.25, "PBEsol": -0.25}, {"member": "Ru(0001), with a quarter layer of O in hcp hollows (2×2)", "note": "3d5/2 of surface Ru bonded to 9 Ru, and to C of the species; its sort is unchecked against measurements", "r²SCAN": -0.19, "RPBE": -0.18, "PBEsol": -0.19}], "agreement": {"margin": 0.1, "all methods": {"on_each_member's_sign": {"agree": 2, "disagree": 0}, "on_each_pair's_order": {"agree": 0, "disagree": 0, "too_close_to_tell": 1}}, "RPBE against r²SCAN": {"on_each_member's_sign": {"agree": 2, "disagree": 0}, "on_each_pair's_order": {"agree": 0, "disagree": 0, "too_close_to_tell": 1}, "mean_difference": 0.015, "mean_absolute_difference_as_percent_of_the_mean_size": 6.5, "mean_absolute_difference_in_changes_between_members_as_percent_of_their_mean_size": null}, "PBEsol against r²SCAN": {"on_each_member's_sign": {"agree": 2, "disagree": 0}, "on_each_pair's_order": {"agree": 0, "disagree": 0, "too_close_to_tell": 1}, "mean_difference": 0.01, "mean_absolute_difference_as_percent_of_the_mean_size": 4.3, "mean_absolute_difference_in_changes_between_members_as_percent_of_their_mean_size": null}}}]}